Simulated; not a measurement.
{"material": "amorphous SiO₂/largely crystalline HfO₂ with an oxide layer of 50% Tl and 50% Y", "family": "dipole layers between amorphous silica and largely crystalline hafnia", "design": {"dopant": "Y", "codopant": "Tl", "share": 50}, "added_cations_1e14_per_cm2": {"Tl": 3.63, "Y": 3.63}, "method": "Learned potentials made this structure. NEP89 quenched the two films, and PET-MAD relaxed them, and then, with every mass set to 25 u, melted the middle of the stack at 5000 K, held it at 3200 K for 4.5 ps, cooled it to 1400 K in 9 ps and then to 100 K, and relaxed it. r²SCAN at 500 eV (PAW, Γ point, dipole correction) then relaxed it for up to 12 steps, towards 0.12 eV/Å. Atoms tagged 0 stayed where the potentials put them, and those tagged 2 moved as one body. The undoped stacks' and crystalline oxides' values were calculated beforehand in the DFT code, with the same PAW files. A threshold shift is the vacuum step of a blank, which is the same stack with a layer of HfO₂, less this stack's.", "check_against_measurements": "This method missed its check: for six elements, differences between mean shifts were 0.32 V off, where 0.25 was allowed and predicting no change gives 0.44. That supports a large change's direction, and not its size. The other quantities are unchecked. No measured shift was compared for Tl. Measured with Y alone, in other stacks: −0.14 V for 0.1 nm of its oxide, and −0.22 V for 0.7 nm (Zheng et al., IEEE Transactions on Electron Devices, 2022).", "limits": "There is no silicon channel, gate metal or fixed charge, and the layer was put at the interface by hand. The potentials have no explicit long-range electrostatics. PET-MAD's energies favour large dipoles more than r²SCAN's do, so it probably exaggerates differences between layers. The slab's free faces can set its gap. The melt's height is fixed by an assumed volume for each oxide, which the added thickness mostly repeats.", "note": "This is one small glass. Its step scatters from glass to glass by 0.6 to 1.2 V, depending on the layer, so only the mean of many is a prediction. A state's shares are as the DFT code divides it among the atoms, and another division would give other shares.", "zero_of_the_shifts": "The blank only adds HfO₂ to HfO₂, which should shift nothing, yet its vacuum step lies 0.26 ± 0.05 V from that of the stack with no layer, for an unknown cause. So the zero of these shifts is unsure by about that much, and those from the blank were mostly more negative than the measured ones.", "threshold_shift_of_all_cells_V": {"mean": -0.823, "standard_error": 0.08, "cells": 124, "mean_from_the_stack_with_no_layer": -0.56}, "r2SCAN": {"vacuum_step_hafnia_less_silica_eV": -0.022, "slab_gap_eV": 3.665, "highest_filled_state_shares": {"Si": 0.0, "O": 0.87, "Hf": 0.04, "Y": 0.01, "Tl": 0.09}, "lowest_empty_state_shares": {"Si": 0.06, "O": 0.39, "Hf": 0.01, "Y": 0.36, "Tl": 0.18}, "threshold_shift_V": -1.218, "largest_force_left_eV_per_angstrom": 0.104, "dopants": {"Tl": {"effective_coordination_number": 4.57, "oxygen_bond_angstrom": 2.74, "share_of_its_oxygens_on_Si": 0.72, "share_of_its_oxygens_on_Hf": 0.33}, "Y": {"effective_coordination_number": 4.89, "oxygen_bond_angstrom": 2.249, "share_of_its_oxygens_on_Si": 0.47, "share_of_its_oxygens_on_Hf": 0.68}}, "Si_O_Si_bridges": 41, "oxygens_on_one_Si": 14, "O_O_bonds": 0}, "structure_from_the_learned_potentials": {"cell_angstrom": [10.5, 10.5, 29.0], "elements": "Si Si O O O O Si Si O Si Si Si O O Si O O O O O Si Si Si O Si Si O O Si Si O Si O O O O O Si Si O O O O O O O O O O O Si O Si O O O Si O O O Si O O O O O O O O Si Si O O O O O Hf Hf Hf O O O Hf O O O O O Hf O Hf O Hf O O O O Hf O O Hf O Hf Hf Hf O O Hf Hf O Hf O O O O O Hf O O O O O Hf Hf Hf O Hf O Hf O O O O O O Hf O O O O O Hf O Hf Y Y Y O Tl Tl O O O O Y Tl O Tl O O", "tags": "1110111010001000001010101001111100010000111001100100101001011110011001011121111112121222212121211222122211121122221211122121211222111122222211211111111111111111", "positions_angstrom": [[1.561, 9.388, 12.484], [7.897, 1.218, 9.181], [1.818, 5.74, 9.566], [2.651, 1.291, 7.216], [0.241, 8.593, 11.993], [6.256, 5.971, 20.201], [4.208, 8.071, 12.171], [8.625, 1.405, 6.107], [6.529, 4.953, 15.11], [2.862, 2.906, 7.147], [1.826, 6.92, 8.5], [10.411, 3.842, 6.057], [5.232, 9.179, 12.698], [6.499, 3.457, 7.38], [7.624, 4.631, 7.424], [4.256, 3.054, 6.225], [7.015, 5.874, 6.6], [8.949, 10.359, 5.684], [2.743, 8.274, 12.89], [7.37, 8.236, 5.559], [8.672, 2.222, 11.913], [3.783, 0.12, 7.254], [2.458, 4.277, 9.934], [3.461, 9.398, 6.223], [7.245, 6.022, 18.874], [7.291, 8.768, 8.765], [8.755, 1.414, 7.75], [6.347, 0.786, 18.02], [7.315, 1.64, 14.749], [7.133, 3.967, 10.113], [8.258, 2.568, 15.659], [4.875, 5.058, 11.762], [2.096, 7.242, 5.354], [6.136, 8.044, 7.875], [7.091, 1.838, 5.621], [5.334, 4.031, 12.896], [9.135, 4.276, 6.97], [0.604, 6.722, 5.841], [6.324, 7.329, 6.411], [3.176, 3.6, 8.605], [1.329, 10.434, 13.664], [10.099, 2.688, 12.472], [6.844, 2.441, 9.534], [7.843, 4.937, 8.988], [9.776, 2.42, 5.475], [7.812, 8.028, 10.106], [1.58, 8.335, 9.273], [1.421, 3.504, 6.64], [3.222, 7.095, 7.676], [7.984, 3.624, 11.432], [3.409, 7.758, 6.198], [8.639, 8.682, 7.806], [5.39, 3.984, 14.54], [4.869, 7.239, 5.69], [3.938, 8.173, 10.544], [10.0, 7.893, 5.576], [8.78, 8.806, 6.157], [2.267, 10.106, 11.084], [7.026, 10.352, 9.013], [7.156, 0.106, 15.267], [0.532, 3.995, 12.084], [5.914, 4.913, 10.535], [1.29, 3.464, 10.681], [5.224, 0.85, 7.029], [3.758, 9.966, 8.715], [10.241, 5.357, 11.708], [3.516, 4.555, 11.092], [0.204, 5.249, 5.22], [0.657, 6.54, 7.458], [2.888, 9.205, 9.875], [5.748, 2.313, 6.508], [8.777, 1.224, 10.581], [0.998, 2.42, 19.994], [3.748, 9.492, 19.855], [7.926, 2.441, 23.774], [6.598, 7.405, 18.246], [2.391, 5.898, 18.457], [4.902, 4.166, 19.607], [2.317, 9.433, 18.368], [3.582, 7.71, 18.117], [8.959, 0.884, 17.842], [2.676, 5.945, 23.768], [10.073, 7.645, 19.703], [10.367, 2.443, 23.717], [6.659, 4.589, 18.243], [7.928, 5.939, 23.769], [2.669, 9.444, 23.772], [10.321, 7.696, 21.76], [9.072, 7.692, 23.347], [0.91, 7.582, 18.197], [6.485, 9.44, 22.247], [9.025, 9.264, 19.273], [9.073, 0.69, 23.349], [0.913, 5.91, 20.107], [7.598, 4.187, 21.958], [8.758, 6.0, 19.56], [1.86, 9.172, 16.366], [3.819, 0.692, 23.347], [5.071, 0.69, 21.762], [7.601, 0.688, 21.961], [2.315, 2.448, 18.292], [5.072, 7.69, 21.76], [3.819, 7.693, 23.344], [3.822, 4.192, 23.349], [4.992, 0.663, 19.551], [8.961, 2.346, 19.938], [3.532, 0.652, 17.956], [1.236, 5.945, 22.241], [4.968, 7.814, 19.663], [6.295, 2.506, 20.006], [6.486, 5.939, 22.246], [7.6, 7.692, 21.959], [5.071, 4.191, 21.764], [10.323, 0.692, 21.761], [0.969, 9.401, 20.075], [10.368, 5.944, 23.714], [1.856, 4.36, 15.289], [3.611, 4.197, 18.019], [1.032, 0.648, 18.097], [2.349, 7.696, 21.953], [2.351, 0.695, 21.956], [3.782, 2.42, 19.779], [6.485, 2.438, 22.247], [10.106, 0.61, 19.548], [1.233, 9.445, 22.242], [9.071, 3.852, 17.906], [7.687, 2.392, 18.374], [10.364, 9.445, 23.716], [1.236, 2.444, 22.244], [2.674, 2.444, 23.773], [1.138, 4.242, 18.205], [3.89, 4.31, 15.049], [6.207, 9.447, 20.125], [7.813, 1.53, 13.127], [5.11, 9.44, 23.715], [9.073, 4.189, 23.344], [5.116, 2.44, 23.721], [5.118, 5.944, 23.72], [7.921, 9.441, 23.78], [2.35, 4.194, 21.958], [3.81, 5.925, 19.907], [10.176, 4.1, 19.576], [10.322, 4.19, 21.759], [0.227, 7.379, 16.255], [8.543, 4.819, 16.005], [9.743, 7.209, 10.812], [7.886, 9.538, 17.316], [8.998, 6.828, 17.048], [4.298, 0.26, 15.525], [4.744, 1.036, 11.969], [10.497, 5.524, 15.259], [1.74, 2.541, 16.176], [9.706, 9.152, 15.927], [5.81, 2.37, 14.742], [0.654, 0.331, 15.725], [4.371, 7.15, 15.665], [1.532, 4.132, 13.347], [7.565, 8.858, 13.402], [4.761, 6.545, 12.391], [2.162, 6.127, 16.372]]}, "structure_after_r2SCAN": {"cell_angstrom": [10.5, 10.5, 29.0], "elements": "Si Si O O O O Si Si O Si Si Si O O Si O O O O O Si Si Si O Si Si O O Si Si O Si O O O O O Si Si O O O O O O O O O O O Si O Si O O O Si O O O Si O O O O O O O O Si Si O O O O O Hf Hf Hf O O O Hf O O O O O Hf O Hf O Hf O O O O Hf O O Hf O Hf Hf Hf O O Hf Hf O Hf O O O O O Hf O O O O O Hf Hf Hf O Hf O Hf O O O O O O Hf O O O O O Hf O Hf Y Y Y O Tl Tl O O O O Y Tl O Tl O O", "tags": "1110111010001000001010101001111100010000111001100100101001011110011001011121111112121222212121211222122211121122221211122121211222111122222211211111111111111111", "positions_angstrom": [[1.613, 9.277, 12.402], [7.911, 1.202, 9.16], [1.818, 5.736, 9.554], [2.651, 1.291, 7.216], [0.311, 8.471, 11.894], [6.579, 5.522, 19.766], [4.249, 7.941, 12.046], [8.625, 1.405, 6.107], [6.671, 4.585, 14.811], [2.862, 2.906, 7.147], [1.826, 6.92, 8.5], [10.411, 3.842, 6.057], [5.313, 9.037, 12.51], [6.499, 3.457, 7.38], [7.624, 4.631, 7.424], [4.256, 3.054, 6.225], [7.015, 5.874, 6.6], [8.949, 10.359, 5.684], [2.807, 8.172, 12.8], [7.37, 8.236, 5.559], [8.69, 2.18, 11.846], [3.783, 0.12, 7.254], [2.406, 4.254, 9.902], [3.461, 9.398, 6.223], [7.62, 5.636, 18.479], [7.291, 8.768, 8.765], [8.755, 1.414, 7.75], [6.715, 0.294, 17.658], [7.276, 1.293, 14.575], [7.12, 3.927, 10.074], [8.122, 2.177, 15.634], [4.849, 4.924, 11.669], [2.096, 7.242, 5.354], [6.136, 8.044, 7.875], [7.091, 1.838, 5.621], [5.359, 3.795, 12.678], [9.135, 4.276, 6.97], [0.604, 6.722, 5.841], [6.324, 7.329, 6.411], [3.176, 3.6, 8.605], [1.347, 10.318, 13.566], [10.096, 2.625, 12.452], [6.845, 2.404, 9.499], [7.843, 4.937, 8.988], [9.776, 2.42, 5.475], [7.769, 8.009, 10.097], [1.586, 8.361, 9.197], [1.421, 3.504, 6.64], [3.222, 7.095, 7.676], [7.992, 3.592, 11.384], [3.409, 7.758, 6.198], [8.639, 8.682, 7.806], [5.467, 3.657, 14.315], [4.869, 7.239, 5.69], [3.921, 8.049, 10.435], [10.0, 7.893, 5.576], [8.78, 8.806, 6.157], [2.324, 10.04, 11.055], [7.026, 10.352, 9.013], [7.249, -0.28, 14.927], [0.57, 3.887, 12.042], [5.848, 4.827, 10.406], [1.21, 3.413, 10.562], [5.224, 0.85, 7.029], [3.758, 9.966, 8.715], [10.282, 5.269, 11.765], [3.444, 4.488, 11.076], [0.204, 5.249, 5.22], [0.657, 6.54, 7.458], [2.899, 9.149, 9.829], [5.748, 2.313, 6.508], [8.837, 1.217, 10.507], [1.359, 2.039, 19.59], [4.068, 9.057, 19.468], [8.263, 1.99, 23.351], [6.907, 7.017, 17.88], [2.705, 5.483, 18.104], [5.263, 3.737, 19.19], [2.613, 8.996, 18.012], [3.878, 7.282, 17.727], [9.351, 0.391, 17.348], [3.013, 5.495, 23.345], [10.338, 7.169, 19.302], [10.705, 1.993, 23.294], [7.056, 4.246, 17.755], [8.265, 5.489, 23.346], [3.006, 8.994, 23.349], [10.658, 7.246, 21.338], [9.41, 7.242, 22.924], [1.225, 7.163, 17.867], [6.823, 8.99, 21.824], [9.328, 8.84, 18.934], [9.41, 0.239, 22.926], [1.24, 5.442, 19.684], [7.936, 3.737, 21.535], [9.066, 5.503, 19.304], [1.966, 8.772, 16.034], [4.157, 0.241, 22.924], [5.409, 0.24, 21.34], [7.938, 0.238, 21.538], [2.669, 2.004, 17.923], [5.409, 7.239, 21.337], [4.157, 7.243, 22.921], [4.159, 3.742, 22.926], [5.317, 0.224, 19.14], [9.311, 1.865, 19.483], [3.854, 0.205, 17.559], [1.573, 5.495, 21.818], [5.276, 7.376, 19.268], [6.644, 2.105, 19.533], [6.823, 5.489, 21.823], [7.937, 7.241, 21.536], [5.409, 3.74, 21.341], [10.66, 0.241, 21.338], [1.286, 8.955, 19.683], [10.706, 5.494, 23.291], [1.98, 3.964, 15.156], [3.942, 3.777, 17.645], [1.367, 0.226, 17.794], [2.687, 7.246, 21.53], [2.688, 0.244, 21.533], [4.138, 1.985, 19.383], [6.822, 1.987, 21.824], [10.408, 0.14, 19.181], [1.57, 8.995, 21.819], [9.444, 3.395, 17.492], [8.044, 1.915, 17.885], [10.701, 8.995, 23.294], [1.574, 1.994, 21.821], [3.012, 1.994, 23.35], [1.467, 3.832, 17.694], [4.0, 4.023, 14.846], [6.536, 9.0, 19.702], [7.845, 1.412, 12.996], [5.448, 8.99, 23.292], [9.41, 3.739, 22.922], [5.454, 1.99, 23.298], [5.456, 5.494, 23.297], [8.258, 8.99, 23.357], [2.688, 3.743, 21.535], [4.136, 5.498, 19.521], [10.525, 3.645, 19.153], [10.66, 3.74, 21.336], [0.453, 6.983, 15.969], [8.635, 4.478, 15.787], [9.594, 7.1, 10.969], [8.077, 9.045, 17.051], [9.264, 6.422, 16.975], [3.987, -0.095, 14.958], [4.877, 0.958, 11.713], [10.613, 5.134, 15.062], [2.012, 2.039, 15.852], [9.81, 8.647, 15.595], [5.792, 2.027, 14.489], [0.614, -0.028, 15.63], [4.564, 6.778, 15.32], [1.678, 3.885, 13.199], [7.571, 8.583, 13.185], [4.787, 6.411, 12.303], [2.373, 5.8, 16.021]]}, "run_times": ["melt and quench of 2 cells with the learned potential PET-MAD, 64 runs (160 atoms): 2,143 to 5,660 s each on 4 vCPUs (AMD EPYC, Intel Xeon).", "r²SCAN relaxation, 124 runs (160 atoms): 97 to 1,588 s each on 16 vCPUs (AMD EPYC, Intel Xeon).", "HSE06 single point, 4 runs (160 atoms): 531 to 1,010 s each on 16 vCPUs (AMD EPYC, Intel Xeon)."]}